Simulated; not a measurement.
{"formula": "CaHg3Cl8", "space_group": "Cm", "property": "orbital make-up of the electronic states", "method": {"name": "r²SCAN+rVV10, with Löwdin's projections of the states", "program": "our DFT code", "known_error": "In our tests on 61 crystals, our DFT code and VASP agreed within 0.05 eV on a centre and 1 point on a share nine times in ten, but another choice of orbitals often changes a share by 10 to 60% of itself, and typically moves a centre by 0.1 eV, or by 0.3 for an early metal's d and 0.7 for a metal's p."}, "notes": ["Our DFT code projects the states on free atoms' orbitals, made orthogonal by Löwdin's method, and our own script averages over energy, so counts and shares are approximate.", "A shell's centre is the mean energy of the middle 80% of its filled states, over all its element's atoms, and its marks are the means around their 10% and 90% points. Its count includes its share of the bonds, so a formally empty shell has one too.", "Energies are from the valence-band top, and states are counted down to −17 eV. A shell may have gaps between its marks, so its centre is a mean and needn't be a level. Weight in a distant band can pull a mark far out, and the centre too.", "The shares of the highest filled and the lowest empty state are means over any states that are degenerate with them. Those within 0.3 eV can differ, since a flatter band nearby can outweigh that state.", "The empty d shell of Ca is projected on for the shares, and not for the counts.", "The d shell of Ca is wide enough to take in part of the neighbours' states, so its weight in the filled states can be too high.", "These states are calculated without spin–orbit coupling, which would split Hg 5d.", "The remaining notes are on the crystal's structure and ground state.", "The gap of a halide in r²SCAN+rVV10 is typically 25 to 35% too narrow, by our tests."], "caution": "Some of these results are doubtful; see the notes after them.", "values": {"filled_shells": {"Hg 5d": {"electrons_per_atom": 10.0, "centre_eV": -5.31, "lower_mark_eV": -5.9, "upper_mark_eV": -3.5}, "Cl 3p": {"electrons_per_atom": 5.6, "centre_eV": -1.69, "lower_mark_eV": -4.1, "upper_mark_eV": -0.5}}, "shares_within_0.3_eV_of_the_valence_band_top_percent": {"Cl 3p": 84, "Hg 5d": 14, "the rest": 2}, "shares_within_0.3_eV_of_the_conduction_band_bottom_percent": {"Cl 3p": 31, "Hg 5d": 2, "Ca 3d": 1, "the rest": 66}, "shares_of_the_highest_filled_state_percent": {"Cl 3p": 83, "Hg 5d": 16, "the rest": 1}, "shares_of_the_lowest_empty_state_percent": {"Cl 3p": 29, "Hg 5d": 3, "Ca 3d": 1, "the rest": 68}}, "structure": {"cell": {"a": 18.546, "b": 5.531, "c": 7.918, "beta": 108.12}, "sites": [["Ca", "2a", 0, 0, 0], ["Hg", "2a", 0.0217, 0, 0.5332], ["Hg", "2a", 0.3512, 0, 0.0581], ["Hg", "2a", 0.3622, 0, 0.557], ["Cl", "2a", 0.0964, 0, 0.3319], ["Cl", "2a", 0.1089, 0, 0.8497], ["Cl", "2a", 0.2649, 0, 0.2318], ["Cl", "2a", 0.2723, 0, 0.7187], ["Cl", "2a", 0.4754, 0, 0.9782], ["Cl", "2a", 0.4758, 0, 0.4617], ["Cl", "2a", 0.8817, 0, 0.128], ["Cl", "2a", 0.9039, 0, 0.6435]], "relaxed_in": "r²SCAN+rVV10", "starting_structure": "a calculated one from the Alexandria database"}, "ground_state": {"method": "r²SCAN+rVV10", "program": "our DFT code", "energy_above_hull_meV_per_atom": 85, "magnetic_order": "none"}, "notes_on_the_results": {"notes": ["The rest of the states lies in shells that aren't named, such as most elements' outer s, or in no orbital, as between the atoms. At the conduction-band bottom it is so large that the named shells are a poor description. Most metals' empty p shells aren't projected on, so their neighbours' counts and shares take in part of that weight."]}, "run_times": {"this_property": ["Our DFT code, r²SCAN+rVV10 single point with density of states, 2 runs (12 atoms, 100 k-points, 968-point k-mesh for the density of states): 1.9 to 3.9 min each on 16 vCPUs (Intel Xeon).", "Of these, the runs added for the analysis of the shells (methods run: r²SCAN+rVV10) used 62 vCPU-minutes.", "Of these, the runs added for the analysis of the band edges (methods run: r²SCAN+rVV10) used 30 vCPU-minutes.", "A calculation may also rest on runs that weren't added for it."]}}